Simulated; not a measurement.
{"formula": "Fe4Ni5Pt", "space_group": "C2/m", "property": "plasma frequency and Fermi velocity", "method": {"name": "r²SCAN", "program": "The DFT code and BoltzTraP2 26.3.1", "known_error": "In our tests on 28 metals, its plasma frequencies missed the measured ones by 13% in the median and were mostly too high, most of all in the magnets Fe and FeSn, at 1.7 and 2.6 times the measured."}, "notes": ["BoltzTraP2 interpolated the bands from 3946 irreducible k-points. The sums over the Fermi surface are at 300 K, without spin–orbit coupling. The plasma frequency is Drude's, unscreened. All electrons are taken to have one mean free path λ, which isn't calculated. Correlations that make electrons heavier are left out.", "These are the figures of the magnetic order that is given, and can change much with that order.", "The remaining notes are on the crystal's structure and ground state.", "r²SCAN puts the magnetic metals Cr, Fe and Co too low in energy beside many of their compounds, so one that has been made can seem unstable, most of all where that element is among its competing phases.", "r²SCAN can give a metal moments that are too large, or that the real one lacks, and can choose the wrong order."], "structure": {"cell": {"a": 12.998, "b": 3.577, "c": 5.103, "beta": 101.46}, "sites": [["Fe", "4i", 0.2051, 0, 0.6007], ["Fe", "4i", 0.3954, 0, 0.1856], ["Ni", "2a", 0, 0, 0], ["Ni", "4i", 0.1991, 0, 0.0983], ["Ni", "4i", 0.398, 0, 0.7087], ["Pt", "2c", 0, 0, 0.5]], "relaxed_in": "r²SCAN", "starting_structure": "a calculated one from the Alexandria database"}, "values": {"plasma_frequency_eV": 5.56, "rms_fermi_velocity_1e5_m_per_s": 4.74, "resistivity_times_mean_free_path_1e-16_ohm_m2": 10.8, "lowest_plasma_frequency_eV": 5.31, "highest_plasma_frequency_eV": 5.84, "resistivity_times_mean_free_path_along_best_axis_1e-16_ohm_m2": 9.86, "resistivity_times_mean_free_path_along_worst_axis_1e-16_ohm_m2": 13.0, "spin_polarisation_of_current_percent": 74}, "ground_state": {"method": "r²SCAN", "program": "dft", "energy_above_hull_meV_per_atom": 20, "magnetic_order": "ferromagnetic"}, "notes_on_the_results": {"notes": ["The plasma frequency is 5.84 eV at 17° from c, 5.51 along b and 5.31 at 17° from the normal to the bc plane, with a root mean square of 5.56.", "The resistivity times λ is 9.86 × 10⁻¹⁶ Ω m² at 24° from c, 10.0 along b and 13.0 at 13° from [101], with a harmonic mean of 10.8.", "The mean plasma frequency is 5.18 eV for the majority spin and 2.01 eV for the minority spin, which add in squares. In these sums the two spins have 0.13 and 0.48 states per eV and atom, with root-mean-square velocities of 9.45 and 1.94 × 10⁵ m/s. With one relaxation time, the current's spin polarisation is 74%, in favour of the majority spin."]}, "run_times": {"this_property": ["r²SCAN single point with band energies, 21 runs (10 atoms, 768 k-points, spin-polarised): from 30 s (bands at 184 k-points) to 51 s (bands at 359 k-points) on 16 vCPUs (AMD EPYC), summing to 15 min.", "BoltzTraP2, band interpolation and Boltzmann transport, 3 runs (10 atoms): from 23 s (14 bands, 184 irreducible k-points) to 37 s (14 bands, 1,412 irreducible k-points) on 4 vCPUs (AMD EPYC), summing to 85 s.", "BoltzTraP2, band interpolation and Boltzmann transport (10 atoms, 15 bands, 3,946 irreducible k-points): 1.7 min on 32 vCPUs (AMD EPYC).", "Together these used 5.0 vCPU-hours."]}}